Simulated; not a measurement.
{"formula": "Ag2ZrF6", "space_group": "P2_1/c", "property": "refractive index and optical absorption", "method": {"name": "r²SCAN by independent particles, moved to HSE06's gap, without excitons, local fields, phonons or spin–orbit coupling", "program": "dft", "known_error": "In our tests on 54 crystals with direct gaps over 1.2 eV, it missed the refractive index measured below the gap by 3% on average, while Abbe numbers were about a quarter too high, and absorption near the edge was often only half the measured."}, "notes": ["The onsets rest on HSE06's gap, which is too narrow in such halides, and leave out excitons, which lower a real edge and so take back part of that error. In our tests on five, that gap lay from 1.5 eV under the measured edge of absorption to 0.3 above it.", "The remaining notes are on the crystal's structure and ground state.", "r²SCAN puts Cu's and Ag's filled d levels too high, so such a compound's gap is typically 1 to 2 eV too narrow, and can close."], "caution": "Some of these results are doubtful; see the notes after them.", "structure": {"cell": {"a": 5.923, "b": 6.027, "c": 9.687, "beta": 118.16}, "sites": [["Ag", "4e", 0.3236, 0.0721, 0.7697], ["Zr", "2a", 0, 0, 0], ["F", "4e", 0.0371, 0.106, 0.2069], ["F", "4e", 0.2445, 0.7531, 0.6079], ["F", "4e", 0.3136, 0.1794, 0.0401]], "relaxed_in": "r²SCAN", "starting_structure": "a calculated one from the Alexandria database"}, "values": {"refractive_index_at_long_wavelengths": 1.54, "electronic_permittivity": 2.37, "refractive_index_at_589_nm": 1.55, "refractive_index_at_589_nm_by_polarisation": {"along b": 1.55, "at 4° from c": 1.55, "nearly perpendicular to the bc plane": 1.56}, "birefringence_at_long_wavelengths": 0.015, "birefringence_at_589_nm": 0.015, "abbe_number": 59, "onset_of_direct_absorption_at_1_per_μm_eV": 5.29, "onset_above_band_gap_eV": 0.8, "onset_of_direct_absorption_at_10_per_μm_eV": 6.54, "direct_absorption_at_589_nm_per_μm": 0, "efficiency_of_an_ideal_solar_cell_0.5_μm_thick_by_direct_absorption_percent": 0.0}, "ground_state": {"method": "r²SCAN", "program": "dft", "energy_above_hull_meV_per_atom": 80, "magnetic_order": "none"}, "notes_on_the_results": {"notes": ["Every transition is moved up by 1.54 eV, which makes the least direct gap 4.53 eV, as in HSE06. The band gap in HSE06 is 4.49 eV, and without phonons nothing is absorbed between the two.", "The transition across r²SCAN's least direct gap, at Γ, is forbidden or nearly so: its Kane energy 2|p|²/m is under 0.01 eV. No transition at that point up to 3.0 eV higher has a mean Kane energy of 1 eV.", "Direct absorption that is under 1 per μm, but can still matter in a thick piece, begins at the least direct gap of 4.53 eV.", "Some polarisation reaches 1 per μm at 5.20 eV, and at 5.37 eV all of them do, a spread of 0.17 eV. The first polarisation lies nearly perpendicular to the bc plane and the last at 18° from c, 77° apart.", "Up to 12 eV, the mean ε₂, smoothed by 0.1 eV, has peaks of 0.73 at 6.8 eV and 3.8 at 10.1 eV.", "Spin–orbit coupling, which is left out, narrows the band gap by 0.09 eV, and may move the onsets by as much.", "The remaining notes are on the crystal's structure and ground state.", "The crystal lies 80 meV per atom above another structure of this formula, one built by analogy with a form of K₂ZrF₆, in space group C2/c."]}, "run_times": {"this_property": ["HSE06 single point with band energies (18 atoms, 36 k-points, bands at 7 k-points): 27 s on 16 vCPUs (AMD EPYC).", "r²SCAN single point with independent-particle optics (18 atoms, 60 k-points, 164 bands, k·p interpolation between the k-points): 1.7 min on 4 vCPUs (AMD EPYC).", "r²SCAN single point with independent-particle optics (18 atoms, 60 k-points, 1 k-point for the optics, 41 empty bands): 30 s on 4 vCPUs (AMD EPYC).", "Together these used 16 vCPU-minutes."]}}